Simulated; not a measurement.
{"formula": "CuScO2", "space_group": "P6_3/mmc", "property": "point defect", "of": {"defect": "N on O's site"}, "method": {"name": "HSE06 supercell at one k-point, with the atoms held where r²SCAN left them after a search in PBEsol, and corrected for its size", "program": "VASP 6.6.1, with our DFT code for the band gap and the permittivities, and pydefect 0.10.1 for the correction", "known_error": "Only two deep acceptors' levels were checked, which were 0.06 and 0.13 eV deeper than measured; it binds localised holes less deeply than our study in r²SCAN, by up to 2 eV in the widest gaps."}, "notes": ["Charges from +1 to −1 were calculated, in a supercell of 72 atoms whose images lie 9.6 Å apart. There, at one mean-value k-point, away from Γ, VASP relaxed six defect structures with PBEsol, and then, with r²SCAN, the best at each charge that the defect held. A relaxation stops, often at its first step in the second functional, once it is predicted to gain under 4 meV more in the first or 8 meV in the second, and that gain is counted. One that runs out of steps may have up to 50 meV left. The size correction (after Kumagai and Oba) uses a static permittivity of 8.0 to 14.7 by axis.", "Only the nearest neighbours are listed, so longer bonds may be left out.", "The remaining notes are on the crystal's structure and ground state.", "r²SCAN binds monovalent Cu in oxides too weakly against divalent Cu and the metal, by about 0.1 eV for each Cu atom in our test against measurement. So it makes Cu₂O unstable against CuO and Cu, though the real one is stable.", "r²SCAN puts Cu's and Ag's filled d levels too high, so such a compound's gap is typically 0.8 to 1.5 eV too narrow, and can close."], "caution": "Some of these results are doubtful; see the notes after them.", "values": {"host_band_gap_eV": 3.67, "stable_charges": [0, -1], "further_charges_may_be_stable": true, "transition_levels": [{"charges": "0/-1", "above_valence_band_eV": 0.67, "below_conduction_band_eV": 2.99}]}, "structure": {"cell": {"a": 3.216, "c": 11.351}, "sites": [["Cu", "2c", "1/3", "2/3", 0.25], ["Sc", "2a", 0, 0, 0], ["O", "4f", "1/3", "2/3", 0.0895]], "relaxed_in": "r²SCAN", "starting_structure": "a measured one from the Crystallography Open Database"}, "ground_state": {"method": "r²SCAN", "program": "our DFT code", "energy_above_hull_meV_per_atom": 12, "magnetic_order": "none"}, "notes_on_the_results": {"notes": ["VASP then ran HSE06 on three of the defect's structures and on the perfect cell, with the atoms held. Those are the states that were stable in r²SCAN or might become so, and the hybrid hasn't tested any other charge. The valence-band top is the perfect cell's highest level, moved by r²SCAN's step from its k-point to the true top, and the gap of 3.7 eV is HSE06's by our DFT code.", "As the Fermi level rises through the gap, the defect's charge goes from 0 to −1. (0/−1) lies 0.67 eV above the valence-band top and 2.99 eV below the conduction-band bottom. No positive state was found to be stable in the gap (but no starting structure put a second hole into the first one's distortion).", "Counting from the valence-band top, the study from r²SCAN's energies, in the same gap, has (0/−1) at 0.80 eV. That study's energy at a charge of 0 isn't plain r²SCAN's, whose self-interaction tends to spread a carrier. The trapped hole's energy is taken from its orbital, as calculated in the same structure without that carrier.", "At a charge of −1, it has 1 Cu at 1.79 Å and 3 Sc at 2.08 Å, where O had 1 Cu at 1.82 Å and 3 Sc at 2.12 Å. At a charge of 0, with one unpaired electron and 79% of the atoms' spin on one Cu and one N, it has 1 Cu at 1.74 Å and 3 Sc at 2.15 Å, where O had 1 Cu at 1.82 Å and 3 Sc at 2.12 Å.", "With self-interaction taken out, the study in r²SCAN traps a hole 0.80 eV from the valence-band top, at a charge of 0. Methods can differ by half an eV or more on such a carrier, even on one structure.", "HSE06 often makes so wide a gap too narrow, by a few tenths of an eV or, in the widest, by over 2 eV, so levels may lie further from one edge or both than is given, and one just inside the true gap may be missed."]}, "run_times": {"this_property": ["Our DFT code, r²SCAN single point (8 atoms, 98 k-points): 5 s on 4 vCPUs (AMD EPYC).", "Our DFT code, HSE06 single point with band energies (8 atoms, 98 k-points, bands at 4 k-points): 30 s on 16 vCPUs (AMD EPYC).", "Our DFT code, r²SCAN single point with band energies (8 atoms, 243 k-points, bands at 4 k-points): 5 s on 4 vCPUs (AMD EPYC).", "Our DFT code, r²SCAN DFPT Γ-point phonons, permittivity and Born charges with their ground state (8 atoms, 243 k-points, further k-points of its own for the field's response): 18 s on 16 vCPUs (AMD EPYC).", "pydefect, finite-size charge corrections, 11 runs: 2 to 4 s each on 4 vCPUs, summing to 27 s.", "Its runs, timed or not, include those on the perfect crystal, and the semilocal search for the defect's structures."]}}